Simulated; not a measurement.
{"title": "A matched pair for the selective deposition of HfO₂: Hf(NMe₂)₄, with PhSH as the inhibitor, on W(110) and on HfO₂", "precursor": "Hf(NMe₂)₄ [tetrakis(dimethylamido)hafnium]", "inhibitor": "PhSH [benzenethiol]", "co-reactant": "H₂O [water]", "series": ["Selective deposition: Hf(NMe₂)₄ [tetrakis(dimethylamido)hafnium], after each inhibitor, on two surfaces. The first is bare W(110), and the second is amorphous HfO₂ with 6.7 OH per nm²"], "method": "Plane-wave PAW DFT, on periodic slabs. Learned potentials quenched any glass and proposed the poses and paths, and r²SCAN+rVV10 refined the lowest, so it gives the structures, bond lengths and charges. The other functionals' energies are single points on those structures, with hybrids only where the slab has a gap. A lower pose or path may exist, and only a few sorts of first reaction were searched. On a layer those were up to three sorts at what is left of the surface, and one attack on the inhibitor.", "known_errors": "Such calculations failed our test of whether they predict a measured selectivity. A kinetic rule, which we fixed beforehand, turned their energies into a call of growth on one surface, on the other, or with no selectivity. It was right for 22 of 50 published cases (44%), where always saying “no selectivity” is right for 25. Of the 25 selective cases it got 6 and had 3 backwards, and it called 9 of the other 25 selective. Where all the functionals agreed it was right for 19 of 38. On 24 further cases it got 11, as does that same guess. This tests the slabs, the energies and that rule together, and says nothing of any one energy's accuracy. The simpler comparisons of rates that are given here weren't tested themselves, and neither they nor the methods' agreement should be read as a forecast of whether or where a film grows. Each surface is one small, ideal patch, which is taken to stay as it is. A rate is that of the most reactive site that was found, however scarce, so a face with few such sites can seem as reactive as one with many. Steps, grain boundaries, dirt, later reactions, the precursor's decomposition in the gas and the growth of nuclei are left out, so a ratio of first steps' rates isn't a film's selectivity. This method's transition states missed our check against measurements: r²SCAN+rVV10 put 18 of 19, mostly of small molecules on silicon and metals, lower against the gas than experiments do, and was off by 0.38 eV on average (76% of their mean size, or 3.7 decades in a rate at 250 °C), and rev-vdW-DF2 by 0.30 eV (59%). A second check judged r²SCAN+rVV10's mean errors by pass marks that we fixed beforehand. Its measurements are mostly of small molecules, and its desorptions mostly of weakly bound ones, near 200 K. The 55 free-energy barriers to desorption from metals were 22% off, mostly too high, which passes, but is no better than guessing one value for all (rev-vdW-DF2 was 30% off, mostly too low, and misses). Without Au and Ag r²SCAN+rVV10's error is 32%, which would miss. The 31 on bare oxides and graphite were 18% off, which passes (rev-vdW-DF2 was 29% off, and misses). The 20 prefactors of desorption were 1.5 decades off, mostly too high, which only just passes, but is no better than guessing one value for all. The 16 free-energy barriers to a first reaction on metals were 26% off, mostly too low, which misses (rev-vdW-DF2 was 26% off, mostly too low, and misses). The 14 free-energy barriers to a layer's decomposition on metals were 51% off, mostly too high, which misses, and is no better than guessing one value for all (rev-vdW-DF2 was 50% off, and misses). The worst was four times too high, in a perfect layer that left its fragments no free site, and 3 more layers gave no value. The 10 chances that a precursor reacts at a collision were 4.2 decades off, too high in 8, which misses, and is no better than guessing one value for all (rev-vdW-DF2 was 4.0 decades off, too high in 8, and misses). About half of those references are our estimates from the dose that saturates a face, whereas the calculation is for its best site. The 12 chances that H₂ or CH₄ reacts at a collision with a metal were 1.6 decades off, too high in 12, which passes (rev-vdW-DF2 was 1.0 decades off, too high in 10, and passes). The 43 full layers' densities were 27% off, which misses. On metals the outcome was right for 42 of 43 molecules that react on heating, and 18 of 27 that leave whole, which misses. Another 5 of its slowest cases hadn't ended. No rate was checked for a precursor of Mo, Ru or Hf, on a native oxide, or for any precursor on a layer.", "definitions": "Energies are electronic ones, in eV, with no zero-point term. A binding energy, a top and a reaction energy count from the surface and the molecule apart, and are negative where they lie lower. A reaction's top is its highest saddle, or what stands in for one, and its products may lie higher still. Its barrier is that top above the whole molecule's bound state, as it's given. No barrier was searched between that state and the gas or a path's start, so the desorption barrier is taken as the binding's size. A reaction's values are those of the site where its path was followed, and its product may lie lower at another. A table of the fastest reaction's rates takes each method's own fastest at each temperature. But on a layer each reaction's way in from the gas was followed too, and gives the top where it's the harder step. A layer's loss counts from the intact layer, with any co-reactant apart. It's that of one of the better-held molecules, so a weaker one may go sooner, and the last ones later. A method that has no value for it is given r²SCAN+rVV10's in the fates. Those and the uptakes are a freshly dosed layer's, before any co-reactant. A star marks what is bound to the surface, and ·H a molecule or ligand that has taken up a hydrogen.", "rates": {"about": "Rates are by transition-state theory, from each named method's energies on r²SCAN+rVV10's structures, with a value for each temperature. The spread is the range of the methods' logarithms. rev-vdW-DF2 and optB88-vdW are close kin, so their agreement shows little. Gases are ideal, with their translation, rigid rotation, symmetry number and spin. Calculated vibrations are r²SCAN+rVV10's harmonic ones, of the whole molecule and of the surface's light atoms that it engages. A small imaginary one counts as real, and any under 50 cm⁻¹ is raised to that. Estimated vibrations come from a rule of ours, which turns a gas's rigid motions into soft vibrations and is fitted to calculated ones, so their prefactors are only typical ones. On 919 calculated states, most of them outside that fit, it misses the free energy's thermal part by 12% on average (about 13-fold in a rate at 280 °C), and by far more with bulky ligands, so it's shifted to match a like calculated state where there is one. For a bulky precursor that is bonded or reacting on an insulator's layer, that shift instead comes from fits of ours to how tightly its structure is held, made on about 4,000 calculated states. With each face left out in turn, they miss those states' thermal part by 5% on average (about threefold in a rate at 250 °C). They're less sure in the most crowded states, and at a top that is no saddle. On a conductor's layer the same fits are used, and are less sure, since they were made on insulators. They're corrected there by half of their mean miss on the clean face, for that precursor or else for others. Every site is taken to cover 0.2 nm², to match the calculated one, to ignore its neighbours and to trap each molecule that strikes it while it's empty. Desorption follows from that by detailed balance. “At once” marks a constant over kT/h, about 10¹³ s⁻¹, where this theory fails and no spread is given. A reaction's rate is how fast an unreacted site is converted for good, if that were its only reaction. A product can fall back until its by-product leaves, or until a further step uses it up, which is assumed to take a second. Only the time that a site spends unreacted is counted, so a rate can exceed that step's. A reaction with no barrier, whose product lies below the bound molecule, is taken straight from the gas, with no wait as that molecule, so its rate is an upper limit. A layer's group that leaves as a molecule counts as lost only once it's in the gas. An H atom that splits off an arriving molecule on a metal is assumed not to return. The rate includes the wait for a molecule, so it can't exceed the collisions, and methods that all reach that limit may still differ on the barrier. Tunnelling, other conformers and a weakly bound molecule's free gliding are left out, so the spread isn't the whole error. These are single steps on an ideal face, and not rates of growth.", "celsius": [150, 250, 350], "pressures_Pa": {"precursor": 10, "inhibitor": 100, "co-reactant": 100}}, "surfaces": {"W(110)": {"is": "bare W(110)", "work_function_eV": {"r²SCAN+rVV10": 4.99}}, "HfO₂": {"is": "amorphous HfO₂ with 6.7 OH per nm²", "note": "This is one patch of 1.2 nm² of one glass, whose sites differ from each other and from other patches'.", "slab's_band_edges_from_the_vacuum_eV": {"r²SCAN+rVV10": {"highest_filled": -5.69, "lowest_empty": -1.4}, "HSE06-D3(BJ)": {"highest_filled": -6.39, "lowest_empty": -1.07}}}}, "precursor_on_the_clean_surfaces": {"W(110)": {"cell": "1.13 nm², 64 atoms before the gas, 3×3 k-points and 510 eV", "whole_molecule": {"held_by": "3 bonds between its Hf and the face's W and 3 bonds between its N and the face's W", "shortest_distances_Å": {"its Hf to the face's W": 2.97, "its N to the face's W": 2.3}, "its_most_stretched_bond": "Hf–N, by 7%", "bader_charge_of_the_bound_molecule_e": -0.37, "binding_energy_eV": {"r²SCAN+rVV10": -4.02, "rev-vdW-DF2": -3.41, "optB88-vdW": -3.36, "spread": "0.66 eV (16%)"}, "vibrations": "calculated", "desorption": {"log10_rate_constant_per_second": {"r²SCAN+rVV10": [-23.7, -14.6, -8.5], "rev-vdW-DF2": [-16.6, -8.8, -3.6], "optB88-vdW": [-15.9, -8.3, -3.2], "spread": [7.8, 6.3, 5.3]}}}, "fastest_reaction_by_r²SCAN+rVV10_at_250_C": {"equation": "Hf(NMe₂)₄ → C₈H₂₃HfN₄* + H*, by C–H scission", "sort": "scission of one of its C–H bonds", "lengths_at_its_top_Å": {"C–H, parting": 1.48}, "bader_charge_of_the_gas's_atoms_at_its_end_e": -1.24, "reaction_energy_eV": {"r²SCAN+rVV10": -4.89, "rev-vdW-DF2": -4.13, "optB88-vdW": -3.96, "spread": "0.93 eV (19%)"}, "vibrations": "calculated"}, "other_reactions": [{"equation": "Hf(NMe₂)₄ → Hf(NMe₂)₃* + NMe₂*", "doubts": ["Some of these results are doubtful; see the notes after them."], "r²SCAN+rVV10": {"reaction_energy_eV": -4.24}, "notes_on_the_results": {"doubts": ["At 250 °C its product mostly falls back.", "One of its bonds parts where no saddle was located, so its saddle is that of another stage."]}}]}, "HfO₂": {"cell": "1.19 nm², 105 atoms before the gas, 1×1 k-points and 540 eV", "doubts": ["Some of these results are doubtful; see the notes after them."], "whole_molecule": {"held_by": "1 bond between its Hf and the face's O, 1 bond between its N and the face's Hf and 1 hydrogen bond between its N and the face's H", "shortest_distances_Å": {"its Hf to the face's O": 2.13, "its N to the face's Hf": 2.33, "its N to the face's H": 1.88}, "its_most_stretched_bond": "Hf–N, by 11%", "bader_charge_of_the_bound_molecule_e": 0.07, "binding_energy_eV": {"r²SCAN+rVV10": -2.19, "rev-vdW-DF2": -1.83, "optB88-vdW": -2.14, "HSE06-D3(BJ)": -2.18, "ωB97M-V": -2.24, "spread": "0.41 eV (19%)"}, "vibrations": "calculated", "desorption": {"log10_rate_constant_per_second": {"r²SCAN+rVV10": [-2.5, 2.2, 5.5], "rev-vdW-DF2": [1.7, 5.7, 8.3], "optB88-vdW": [-1.9, 2.7, 5.9], "HSE06-D3(BJ)": [-2.4, 2.3, 5.5], "ωB97M-V": [-3.2, 1.7, 5.0], "spread": [4.9, 4.0, 3.3]}}}, "fastest_reaction_by_r²SCAN+rVV10_at_250_C": {"equation": "O–H* + Hf(NMe₂)₄ → O–Hf(NMe₂)₃* + HNMe₂", "doubts": ["Some of these results are doubtful; see the notes after them."], "sort": "exchange of its NMe₂ with the face's O–H", "lengths_at_its_top_Å": {"O–H, parting": 1.1, "H–N, forming": 1.5, "Hf–O, forming": 2.56}, "desorption_barrier_of_the_by_product_eV": {"r²SCAN+rVV10": 1.08, "rev-vdW-DF2": 0.94, "optB88-vdW": 1.08, "HSE06-D3(BJ)": 0.92, "ωB97M-V": 1.17, "spread": "0.25 eV (23%)"}, "vibrations": "calculated and estimated", "notes_on_the_results": {"doubts": ["Another proposed path, which might be lower, came to nothing in DFT."]}}, "other_reactions": [{"equation": "Hf(NMe₂)₄ → HfC₈H₂₄N₄(H)*, with what it took from the face in brackets", "no_result": "DFT followed it, but its top, its product or its rate was unsound, so its values are left out. As calculated it wasn't clearly faster than those that are given, though it might be."}, {"equation": "Hf(NMe₂)₄ → Hf(NMe₂)₃* + NMe₂*", "no_result": "DFT followed it, but its top, its product or its rate was unsound, so its values are left out. As calculated it wasn't clearly faster than those that are given, though it might be."}], "notes_on_the_results": {"doubts": ["The face has rearranged under the bound molecule, in that 1 of its Hf–O bonds parted. The binding includes that, and no barrier to it was searched for."]}}}, "inhibitor_on_the_clean_surfaces": {"W(110)": {"cell": "1.13 nm², 64 atoms before the gas, 3×3 k-points and 510 eV", "whole_molecule": {"held_by": "3 bonds between its S and the face's W and 9 bonds between its C and the face's W", "shortest_distances_Å": {"its S to the face's W": 2.41, "its C to the face's W": 2.18}, "its_most_stretched_bond": "C–C, by 6%", "bader_charge_of_the_bound_molecule_e": -1.49, "binding_energy_eV": {"r²SCAN+rVV10": -3.91, "rev-vdW-DF2": -3.34, "optB88-vdW": -2.94, "spread": "0.97 eV (25%)"}, "vibrations": "calculated", "desorption": {"log10_prefactor_per_second_at_250_C": 20.1, "log10_rate_constant_per_second": {"r²SCAN+rVV10": [-27.1, -18.0, -11.9], "rev-vdW-DF2": [-20.3, -12.6, -7.3], "optB88-vdW": [-15.5, -8.7, -4.1], "spread": [11.6, 9.3, 7.8]}}}, "fastest_reaction_by_r²SCAN+rVV10_at_250_C": {"equation": "PhSH → SPh* + H*, by S–H scission", "doubts": ["Some of these results are doubtful; see the notes after them."], "sort": "scission of its S–H bond", "bader_charge_of_the_gas's_atoms_at_its_end_e": -2.15, "reaction_energy_eV": {"r²SCAN+rVV10": -5.93, "rev-vdW-DF2": -5.2, "optB88-vdW": -4.77, "spread": "1.16 eV (20%)"}, "vibrations": "calculated", "notes_on_the_results": {"doubts": ["No barrier was found on the path to its product, so its rate is an upper limit."]}}, "other_reactions": [{"equation": "PhSH → S* + C₆H₅* + H*, in which further bonds part too", "doubts": ["Some of these results are doubtful; see the notes after them."], "r²SCAN+rVV10": {"reaction_energy_eV": -6.9}, "notes_on_the_results": {"doubts": ["Another proposed path, which might be lower, came to nothing in DFT.", "Bonds other than its own changed too, and the energies include that."]}}]}, "HfO₂": {"cell": "1.19 nm², 105 atoms before the gas, 1×1 k-points and 540 eV", "whole_molecule": {"held_by": "1 bond between its S and the face's Hf", "shortest_distances_Å": {"its S to the face's Hf": 3.02}, "bader_charge_of_the_bound_molecule_e": 0.05, "binding_energy_eV": {"r²SCAN+rVV10": -1.06, "rev-vdW-DF2": -0.89, "optB88-vdW": -1.11, "HSE06-D3(BJ)": -1.26, "ωB97M-V": -1.1, "spread": "0.37 eV (35%)"}, "vibrations": "calculated", "desorption": {"log10_prefactor_per_second_at_250_C": 17.6, "log10_rate_constant_per_second": {"r²SCAN+rVV10": [6.3, 8.5, 9.9], "rev-vdW-DF2": [8.3, 10.1, 11.3], "optB88-vdW": [5.6, 7.9, 9.5], "HSE06-D3(BJ)": [3.9, 6.5, 8.3], "ωB97M-V": [5.9, 8.1, 9.6], "spread": [3.6, 3.0]}}}, "fastest_reaction_by_r²SCAN+rVV10_at_250_C": {"equation": "OH* + PhSH → SPh* + H₂O (one of its paths)", "sort": "condensation of its S–H with the face's O–H group", "lengths_at_its_top_Å": {"S–H, parting": 1.6, "H–O, forming": 1.29, "Hf–S, forming": 3.4}, "desorption_barrier_of_the_by_product_eV": {"rev-vdW-DF2": 0.61, "optB88-vdW": 0.64, "HSE06-D3(BJ)": 0.61, "ωB97M-V": 0.58}, "vibrations": "calculated", "log10_prefactor_per_second_at_250_C": 12.6}, "other_reactions": [{"equation": "PhSH → SPh* + H*, by S–H scission", "r²SCAN+rVV10": {"reaction_energy_eV": -1.02}, "notes_on_the_results": {"doubts": ["At 250 °C its product mostly falls back."]}}, {"equation": "OH* + PhSH → SPh* + H₂O (one of its paths)", "doubts": ["Its top is the highest structure on the lowest way through all that DFT's search calculated, and may be no true saddle.", "Some of these results are doubtful; see the notes after them."], "notes_on_the_results": {"doubts": ["At 250 °C its product mostly falls back.", "Its rate has the by-product leave before the product takes its settled form. If the two go together, the reaction may last more readily than its rate says, by up to 2.2 decades in r²SCAN+rVV10 at 250 °C."]}}]}}, "inhibitor_layers": {"W(110)": {"form": "a layer of C₆H₅S from PhSH, held by C–W and S–W bonds (PhSH → C₆H₅S* + ½ H₂)", "molecules_in_the_cell": 3, "molecules_per_nm2": 2.0, "height_Å": 2.9, "bonds_to_the_face": {"S–W": {"for_each_molecule": 3.0, "mean_Å": 2.51}, "C–W": {"for_each_molecule": 10.0, "mean_Å": 2.45}}, "share_of_the_face_hidden_from_above": 0.82, "widest_opening_from_above_Å": 1.6, "widest_opening_with_one_missing_Å": 6.8, "energy_of_adding_the_first_eV": {"r²SCAN+rVV10": -4.84, "rev-vdW-DF2": -4.32, "optB88-vdW": -3.98, "spread": "0.86 eV (18%)"}, "loss_by_H₂O": {"equation": "C₆H₅S* + H₂O → PhSH + OH*", "doubts": ["Some of these results are doubtful; see the notes after them."], "note": "In r²SCAN+rVV10 its top is crossed far faster than this, and the rate is set by the escape of what leaves.", "reaction_energy_with_the_by_product_adsorbed_eV": {"r²SCAN+rVV10": 0.48, "rev-vdW-DF2": 0.49, "optB88-vdW": 0.39, "spread": "0.10 eV (21%)"}, "reaction_energy_with_the_by_product_in_the_gas_eV": {"r²SCAN+rVV10": 3.61, "rev-vdW-DF2": 3.3, "optB88-vdW": 2.93, "spread": "0.68 eV (19%)"}, "the_same_with_the_product_settled_to_a_lower_form_which_the_rates_do_not_use_eV": {"r²SCAN+rVV10": 3.45, "rev-vdW-DF2": 3.1, "optB88-vdW": 2.73, "spread": "0.72 eV (21%)"}, "vibrations": "calculated", "notes_on_the_results": {"doubts": ["The layer is crowded, in that its weakest molecule gains 0.3 eV less than a lone one in r²SCAN+rVV10. Any one molecule's loss can relieve that, so a fast loss may only thin the layer."]}}}, "HfO₂": {"form": "a layer of C₆H₅S from PhSH, held by S–Hf bonds, in place of some of the face's OH (PhSH + OH* → C₆H₅S* + H₂O)", "height_Å": 4.6, "bonds_to_the_face": {"S–Hf": {"for_each_molecule": 1.8, "mean_Å": 2.68}}, "share_of_the_face_hidden_from_above": 0.97, "widest_opening_from_above_Å": 0.9, "widest_opening_with_one_missing_Å": 0.9, "face's_protons_left_in_the_cell": {"O–H": 3}, "energy_of_adding_the_first_eV": {"r²SCAN+rVV10": -0.27, "rev-vdW-DF2": -0.2, "optB88-vdW": -0.3, "HSE06-D3(BJ)": -0.56, "ωB97M-V": -0.3, "spread": "0.36 eV (133%)"}, "loss_by_heat": {"equation": "C₆H₅S* + H* → PhSH", "doubts": ["Some of these results are doubtful; see the notes after them."], "note": "In r²SCAN+rVV10 its top is crossed far faster than this, and the rate is set by the escape of what leaves.", "reaction_energy_with_the_by_product_adsorbed_eV": {"r²SCAN+rVV10": 0.23, "rev-vdW-DF2": 0.14, "optB88-vdW": 0.13, "HSE06-D3(BJ)": 0.32, "ωB97M-V": 0.29, "spread": "0.19 eV (83%)"}, "reaction_energy_with_the_by_product_in_the_gas_eV": {"r²SCAN+rVV10": 1.46, "rev-vdW-DF2": 1.24, "optB88-vdW": 1.48, "HSE06-D3(BJ)": 1.68, "ωB97M-V": 1.69, "spread": "0.45 eV (31%)"}, "vibrations": "calculated", "log10_rate_per_molecule_per_second": {"r²SCAN+rVV10": [2.9, 5.8, 7.8], "rev-vdW-DF2": [5.5, 7.9, 9.4], "optB88-vdW": [2.6, 5.5, 7.5], "HSE06-D3(BJ)": [0.2, 3.7, 6.0], "ωB97M-V": [0.1, 3.6, 6.0], "spread": [5.4, 4.3, 3.4]}, "notes_on_the_results": {"doubts": ["The layer is crowded, in that its weakest molecule gains 0.7 eV less than a lone one in r²SCAN+rVV10. Any one molecule's loss can relieve that, so a fast loss may only thin the layer."]}}, "loss_by_H₂O": {"equation": "C₆H₅S* + H₂O → PhSH + OH*", "doubts": ["Where a top has no imaginary vibration, its softest one is taken as the reaction's.", "Some of these results are doubtful; see the notes after them."], "reaction_energy_with_the_by_product_in_the_gas_eV": {"r²SCAN+rVV10": 0.03, "rev-vdW-DF2": 0.0, "optB88-vdW": 0.16, "HSE06-D3(BJ)": 0.42, "ωB97M-V": 0.14, "spread": "0.42 eV"}, "vibrations": "calculated", "notes_on_the_results": {"doubts": ["A stretch of its way has no located saddle, and a higher one may lie there.", "Its top has no imaginary vibration among the atoms that were moved, so it's very flat, or needs more of the face to move.", "The layer is crowded, in that its weakest molecule gains 0.7 eV less than a lone one in r²SCAN+rVV10. Any one molecule's loss can relieve that, so a fast loss may only thin the layer."]}}, "notes_on_the_results": {"doubts": ["At 200 °C, with the inhibitor at 100 Pa and what it gives off at 0.1 Pa, this layer's free energy is about 0.4 eV a cell above that of a layer of 3 molecules, by r²SCAN+rVV10 and a lone molecule's thermal terms. So it would fill only with more of the inhibitor, or less of that gas."]}}}, "precursor_on_a_full_layer": {"HfO₂": {"note": "These take the layer as given, though r²SCAN+rVV10 doesn't show it to stay at 150 or 250 or 350 °C.", "cell": "1.19 nm², with 155 atoms in the slab and its layer, 1×1 k-points and a cutoff of 540 eV", "not_searched": ["The clean face's reaction Hf(NMe₂)₄ → Hf(NMe₂)₃* + NMe₂* wasn't searched here."], "whole_molecule": {"held_by": "no bond or hydrogen bond, going by distances", "shortest_distances_Å": {"its H to an inhibitor's H": 2.09}, "height_of_its_Hf_above_the_undisturbed_layer's_highest_heavy_atom_Å": 2.7, "bader_charge_of_the_bound_molecule_e": 0.02, "binding_energy_eV": {"r²SCAN+rVV10": -0.75, "rev-vdW-DF2": -0.69, "optB88-vdW": -1.0, "HSE06-D3(BJ)": -0.83, "ωB97M-V": -0.83, "spread": "0.31 eV (41%)"}, "vibrations": "estimated", "desorption": {"log10_prefactor_per_second_at_250_C": 19.1, "log10_rate_constant_per_second": {"r²SCAN+rVV10": [11.5, 13.0, "at once"], "rev-vdW-DF2": [12.2, "at once", "at once"], "optB88-vdW": [8.5, 10.5, 11.9], "HSE06-D3(BJ)": [10.6, 12.2, "at once"], "ωB97M-V": [10.5, 12.2, "at once"], "spread": [3.7, null, null]}}}, "other_reactions": [{"equation": "Hf(NMe₂)₄ → HfC₈H₂₄N₄(H)*, with what it took from the face in brackets", "doubts": ["Some of these results are doubtful; see the notes after them."], "notes_on_the_results": {"doubts": ["Its saddle wasn't followed down to the reactants and the products.", "Its product has a HfC₈H₂₅N₄ with no bond to the face or the layer. Whether that would stay wasn't calculated.", "Other bonds changed too, or an inhibitor was pushed up, and the energies include that."]}}]}}, "precursor_on_a_layer_with_one_molecule_missing": {"W(110)": {"cell": "1.48 nm², with 108 atoms in the slab and its layer, 2×2 k-points and a cutoff of 510 eV", "not_searched": ["No further reaction was searched, since in the learned potential the precursor reacts freely with the face itself."], "whole_molecule": {"held_by": "bonding of its N to the face's W and bonding of its Hf to the face's W", "shortest_distances_Å": {"its Hf to the face's W": 3.2, "its N to the face's W": 2.27}, "height_of_its_Hf_above_the_undisturbed_layer's_highest_heavy_atom_Å": 0.7, "bader_charge_of_the_bound_molecule_e": -0.19, "binding_energy_eV": {"r²SCAN+rVV10": -2.33, "rev-vdW-DF2": -1.85, "optB88-vdW": -1.95, "spread": "0.48 eV (21%)"}, "vibrations": "estimated", "desorption": {"log10_prefactor_per_second_at_250_C": 24.6, "log10_rate_constant_per_second": {"r²SCAN+rVV10": [-2.7, 2.6, 6.1], "rev-vdW-DF2": [3.1, 7.2, 10.0], "optB88-vdW": [1.9, 6.2, 9.2], "spread": [5.8, 4.6, 3.9]}}}, "fastest_reaction_by_r²SCAN+rVV10_at_250_C": {"equation": "Hf(NMe₂)₄ → C₈H₂₃HfN₄* + H*, by C–H scission", "doubts": ["Some of these results are doubtful; see the notes after them."], "sort": "scission of one of its C–H bonds", "lengths_at_its_top_Å": {"C–H, parting": 1.47}, "reaction_energy_eV": {"r²SCAN+rVV10": -2.7, "optB88-vdW": -2.06}, "vibrations": "estimated", "log10_prefactor_per_second_at_250_C": 12.3, "notes_on_the_results": {"doubts": ["By r²SCAN+rVV10 at 250 °C its H could return within a second, so its rate holds only if that H is carried off."]}}}}, "comparison": {"about": "These are calculated steps on ideal slabs, and no forecast of whether or where a film grows, even where the methods agree. A rule that we built on such steps called 22 of 50 published cases of selective deposition rightly (44%), where always saying “no selectivity” gets 25. What follows comes from the same states as the rates above. The precursor's uptake is how often an empty site gains it for at least a second. Where the bound molecule stays that long, every collision is assumed to count, less any that a calculated saddle before that state turns back. Otherwise it's the collisions times the chance of its likeliest reaction that leaves its central atom there. It has a range where a product can fall back or carry that atom off, or where the whole molecule, if it ignored its neighbours, would fill most sites but leaves within a second, as the further step that uses that state up takes a second or no time. Where r²SCAN+rVV10 has a by-product leave within that second, its calculated exit is the further step, and gives no range. By our own criterion the inhibitor stays where a lone molecule takes the layer's form within 100 s at 100 Pa, and then can't return to the gas within a second. A form that loses an H to a metal, or an acidic one to a bare metallic nitride's N or a metal's adsorbed O (whose hop to the metal is assumed), stays instead unless it's over 0.2 eV uphill in free energy, with that H adsorbed or gone as H₂ at 0.1 Pa, and always where we lack the H's energy. The layer is then taken to be complete, unless heat removes one of its molecules, or takes one over the top of a scission on a metal (other than a β hydrogen's), within a second, which may only thin it, and the precursor then has no rate. Nor has it where a form that wouldn't last crosses such a top, or loses one of two fragments other than H, sooner than it returns to the gas. Otherwise, where no form stays the surface is taken to be clean, though a few molecules may still break there, and where only another form does, whose layer wasn't calculated, the precursor has no rate. A layer is full by our own cut-off on what a further molecule gains, and a missing molecule's site is as it was before the inhibitor came. Further bonds, cross-links and reactions of a molecule's leftover ligands are left out, and only a few sorts of loss were searched. A form that has given off a by-product is assumed not to return, though on a hydroxylated oxide it might, by taking a neighbouring OH's proton.", "the_inhibitor's_fate": {"W(110)": {"note": "These leave out its decomposition, which has no calculated rate.", "r²SCAN+rVV10": ["stays unless it decomposes", "stays unless it decomposes", "stays unless it decomposes"], "rev-vdW-DF2": ["stays unless it decomposes", "stays unless it decomposes", "stays unless it decomposes"], "optB88-vdW": ["stays unless it decomposes", "stays unless it decomposes", "stays unless it decomposes"]}, "HfO₂": {"r²SCAN+rVV10": ["thins or decomposes", "thins or decomposes", "thins or decomposes"], "rev-vdW-DF2": ["thins or decomposes", "thins or decomposes", "thins or decomposes"], "optB88-vdW": ["thins or decomposes", "thins or decomposes", "thins or decomposes"], "HSE06-D3(BJ)": ["thins or decomposes", "thins or decomposes", "thins or decomposes"], "ωB97M-V": ["thins or decomposes", "thins or decomposes", "thins or decomposes"]}}, "log10_of_the_precursor's_uptake_on_W(110)_over_that_on_HfO₂": {"without the inhibitor": {"r²SCAN+rVV10": [0.0, 0.0, 0.0], "rev-vdW-DF2": [0.0, 0.0, 0.2], "optB88-vdW": [0.0, 0.0, 0.0], "spread": [0.0, 0.0, 0.2]}}, "at_250_C": {"the inhibitor": "By r²SCAN+rVV10, on W(110) the inhibitor stays unless it decomposes, and on HfO₂ it thins or decomposes. On W(110) one more molecule would still lower the free energy, by about 0.8 eV, so a real layer may be denser, and may block better. On W(110) no rate is given for the layer's loss by heat. On HfO₂ heat removes a better-held molecule of the layer in about 10^-6 s (C₆H₅S* + H* → PhSH, +1.5 eV), which may only thin it, as it's crowded. What that leaves can differ from the calculated gap. On HfO₂ H₂O removes a better-held molecule of the layer in very roughly 10^1 s (C₆H₅S* + H₂O → PhSH + OH*, +0.0 eV), which may only thin it, as it's crowded. What that leaves can differ from the calculated gap.", "without the inhibitor": "By r²SCAN+rVV10, on W(110) the precursor binds by 4.0 eV and stays, and is assumed to be taken up at every collision, which is an upper limit, as any barrier on its way in is left out. On HfO₂ the precursor is taken up by reacting (O–H* + Hf(NMe₂)₄ → O–Hf(NMe₂)₃* + HNMe₂), at about 10^4 s⁻¹. Its calculated uptake is within tenfold on the two by all 3 methods. It's over 1 s⁻¹ on both by all 3 methods."}}, "run_times": {"about": "Measured hours of all the calculations that this pair draws on, most of which other records share. A card is a GPU.", "programs": ["dft", "dft", "PET-MAD-S 1.6.0", "simple-dftd3 1.7"], "r²SCAN+rVV10": {"core_hours": 1630.3}, "rev-vdW-DF2": {"core_hours": 149.6}, "optB88-vdW": {"core_hours": 151.58}, "HSE06-D3(BJ)": {"core_hours": 120.17, "card_hours": 0.25}, "ωB97M-V": {"core_hours": 413.22, "card_hours": 0.52}, "searches, and other runs": {"core_hours": 571.12, "card_hours": 0.39}}}